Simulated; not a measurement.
{"formula": "Hf4AuZnN2", "space_group": "P-6m2", "property": "electric field gradients and quadrupole couplings", "method": {"name": "r²SCAN", "program": "dft", "known_error": "These runs use's own PAW data, which differ from the ground state's."}, "notes": ["The gradients are for atoms at rest. Vzz is the tensor's principal value of largest size. A coupling is the size of eQVzz/h, for the isotope's tabulated quadrupole moment Q (Stone, IAEA, INDC(NDS)-0833, 2021). A site's number counts its element's sites in the structure's order.", "Spin–orbit coupling is left out, which can move the gradients at and beside Hf and Au. In our tests it moved some heavy elements' by next to nothing, and Bi's in Bi₂Se₃ by over half."], "caution": "Some of these results are doubtful; see the notes after them.", "values": {"sites": {"Hf1": {"Vzz_1e21_V_per_m2": 8.34, "asymmetry": 0.0, "isotope": "177Hf", "quadrupole_coupling_size_MHz": 679, "highest_NQR_line_MHz": 146}, "Hf2": {"Vzz_1e21_V_per_m2": 6.82, "asymmetry": 0.0, "isotope": "177Hf", "quadrupole_coupling_size_MHz": 556, "highest_NQR_line_MHz": 119}, "Au": {"Vzz_1e21_V_per_m2": -57.5, "asymmetry": 0.0, "Vzz_axis": "along c", "isotope": "197Au", "quadrupole_coupling_size_MHz": 760, "highest_NQR_line_MHz": 380}, "Zn": {"Vzz_1e21_V_per_m2": -11.8, "asymmetry": 0.0, "isotope": "67Zn", "quadrupole_coupling_size_MHz": 34.8, "highest_NQR_line_MHz": 10.5}, "N": {"Vzz_1e21_V_per_m2": -0.47, "asymmetry": 0.0, "isotope": "14N", "quadrupole_coupling_size_MHz": 0.234, "highest_NQR_line_MHz": 0.175}}}, "structure": {"cell": {"a": 3.234, "c": 13.858}, "sites": [["Hf", "2g", 0, 0, 0.3407], ["Hf", "2h", "1/3", "2/3", 0.1616], ["Au", "1a", 0, 0, 0], ["Zn", "1d", "1/3", "2/3", 0.5], ["N", "2i", "2/3", "1/3", 0.2511]], "relaxed_in": "r²SCAN", "starting_structure": "a calculated one from the Open Quantum Materials Database"}, "ground_state": {"method": "r²SCAN", "program": "dft", "energy_above_hull_meV_per_atom": 103, "magnetic_order": "none"}, "notes_on_the_results": {"notes": ["By Löwdin's projections in the DFT code, Au's d orbitals hold 9.53 electrons, and dxy + dx²−y² − (dxz + dyz)/2 − dz² is +0.10, with z along the axis of Vzz. These counts move charge from anions to cations, so they compare only between sites with like neighbours, and to about 0.03 electron. A positive imbalance makes Vzz more positive, but uneven p orbitals, which aren't counted, often outweigh it.", "The gradient at Au is less sure than the known error says. Those of linear gold(I) were 11 to 38% too small, and those of square-planar gold(III) up to 1.9 mm/s off, most of all where the measured one is near zero.", "At Hf1, Hf2, Zn and N, a coarser mesh of k-points may change the gradient by up to a quarter, or by 0.04 × 10²¹ V/m² where it is small."]}, "run_times": {"this_property": ["r²SCAN single point with electric field gradients (8 atoms, 3,750 k-points): 87 s on 4 vCPUs (Intel Xeon).", "r²SCAN single point with electric field gradients on a coarser k-mesh as a check (8 atoms, 2,000 k-points): 50 s on 4 vCPUs (Intel Xeon).", "r²SCAN single point (8 atoms, 900 k-points): 1.7 min on 4 vCPUs (Intel Xeon).", "Together these used 16 vCPU-minutes."]}}